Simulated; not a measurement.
{"series": "Ions by the loss of PF3 from Ru(CO)ₙ(PF3), in the gas", "what_changes": "the number of CO ligands, n", "about": "These values are gathered from the members' own records, and the series may have further members that aren't given here. A pair of members is compared in the methods that have both. The methods disagree on it if two put it in opposite orders, each by more than any stated margin, and it's otherwise too close to tell if one is within that margin. Signs are counted likewise. A percentage is null where the mean size is within the margin. Agreement between methods doesn't show that they're right.", "quantities": [{"quantity": "the threshold at 0 K of dissociative attachment, with the electron on what is lost, in eV", "methods_and_checks": ["A threshold is the least energy that an electron has to bring for the parts at rest, with no barrier or resonance calculated, and a negative one means that the step gives out energy. Single points in PySCF, in a triple-zeta basis with diffuse functions (quadruple zeta for CCSD(T)), on ωB97X-D3(BJ) structures, with a shared spin–orbit shift and, unless the value is vertical, zero-point energy. A member may never have been made. Each ion has the lowest form that any start reached. Other isomers weren't searched for, and may lie lower. Thresholds of attachment aren't checked against measurements."], "members": [{"member": "e⁻ + Ru(CO)(PF3) → Ru(CO) + PF3⁻", "note": "ωB97M-V is 0.47 eV from CCSD(T) for this value, so the main value is unsure. The triplet of Ru(CO)(PF3) lies too close to its singlet to be sure of its spin.", "ωB97M-V": 1.87, "PBE0-D3(BJ)": 1.88, "r²SCAN-D4": 2.01, "B2GP-PLYP-D3(BJ)": 2.34, "CCSD(T)": 2.34}, {"member": "e⁻ + Ru(CO)2(PF3) → Ru(CO)2 + PF3⁻", "ωB97M-V": 1.9, "PBE0-D3(BJ)": 1.85, "r²SCAN-D4": 1.9, "B2GP-PLYP-D3(BJ)": 2.04}, {"member": "e⁻ + Ru(CO)3(PF3) → Ru(CO)3 + PF3⁻", "ωB97M-V": 2.05, "PBE0-D3(BJ)": 1.96, "r²SCAN-D4": 1.93, "B2GP-PLYP-D3(BJ)": 2.16}, {"member": "e⁻ + Ru(CO)4(PF3) → Ru(CO)4 + PF3⁻", "ωB97M-V": 1.83, "PBE0-D3(BJ)": 1.71, "r²SCAN-D4": 1.67, "B2GP-PLYP-D3(BJ)": 1.92}], "agreement": {"margin": 0.05, "all methods": {"on_each_member's_sign": {"agree": 4, "disagree": 0}, "on_each_pair's_order": {"agree": 2, "disagree": 1, "too_close_to_tell": 3}}, "PBE0-D3(BJ) against ωB97M-V": {"on_each_member's_sign": {"agree": 4, "disagree": 0}, "on_each_pair's_order": {"agree": 4, "disagree": 0, "too_close_to_tell": 2}, "mean_difference": -0.0625, "mean_absolute_difference_as_percent_of_the_mean_size": 3.5, "mean_absolute_difference_in_changes_between_members_as_percent_of_their_mean_size": 62.3}, "r²SCAN-D4 against ωB97M-V": {"on_each_member's_sign": {"agree": 4, "disagree": 0}, "on_each_pair's_order": {"agree": 2, "disagree": 1, "too_close_to_tell": 3}, "mean_difference": -0.035, "mean_absolute_difference_as_percent_of_the_mean_size": 5.5, "mean_absolute_difference_in_changes_between_members_as_percent_of_their_mean_size": 147.8}, "B2GP-PLYP-D3(BJ) against ωB97M-V": {"on_each_member's_sign": {"agree": 4, "disagree": 0}, "on_each_pair's_order": {"agree": 3, "disagree": 1, "too_close_to_tell": 2}, "mean_difference": 0.203, "mean_absolute_difference_as_percent_of_the_mean_size": 10.6, "mean_absolute_difference_in_changes_between_members_as_percent_of_their_mean_size": 169.6}}}, {"quantity": "the threshold at 0 K of dissociative ionisation, in eV", "methods_and_checks": ["A threshold is the least energy that an electron has to bring for the parts at rest, with no barrier or resonance calculated, and a negative one means that the step gives out energy. Single points in PySCF, in a triple-zeta basis with diffuse functions (quadruple zeta for CCSD(T)), on ωB97X-D3(BJ) structures, with a shared spin–orbit shift and, unless the value is vertical, zero-point energy. A member may never have been made. Each ion has the lowest form that any start reached. Other isomers weren't searched for, and may lie lower. The check that follows covers only the members that are marked as within it. On 16 measured thresholds of dissociative ionisation (of halomethanes, three hydrides and three carbonyls), ωB97M-V is off by a mean of 0.25 eV (2.1%), which passes the limit of 3% that was set beforehand, as do its trends."], "members": [{"member": "e⁻ + Ru(CO)(PF3) → Ru(CO)⁺ + PF3 + 2 e⁻", "note": "ωB97M-V is 0.52 eV from CCSD(T) for this value, so the main value is unsure. CCSD(T) is unsure, since its triples move it by 0.81 eV for this value. Its own record has more doubts.", "ωB97M-V": 8.9, "PBE0-D3(BJ)": 9.26, "r²SCAN-D4": 9.63, "B2GP-PLYP-D3(BJ)": 9.69, "CCSD(T)": 9.42}, {"member": "e⁻ + Ru(CO)2(PF3) → Ru(CO)2⁺ + PF3 + 2 e⁻", "note": "ωB97M-V lies 0.35 eV outside the other functionals' range for this value, so the main value is unsure. In smaller compounds of transition metals where it did so, CCSD(T) usually lay towards the others.", "ωB97M-V": 8.74, "PBE0-D3(BJ)": 9.09, "r²SCAN-D4": 9.33, "B2GP-PLYP-D3(BJ)": 9.52}, {"member": "e⁻ + Ru(CO)3(PF3) → Ru(CO)3⁺ + PF3 + 2 e⁻", "note": "ωB97M-V lies 0.38 eV outside the other functionals' range for this value, so the main value is unsure. In smaller compounds of transition metals where it did so, CCSD(T) usually lay towards the others.", "ωB97M-V": 8.84, "PBE0-D3(BJ)": 9.22, "r²SCAN-D4": 9.45, "B2GP-PLYP-D3(BJ)": 9.62}, {"member": "e⁻ + Ru(CO)4(PF3) → Ru(CO)4⁺ + PF3 + 2 e⁻", "note": "ωB97M-V lies 0.37 eV outside the other functionals' range for this value, so the main value is unsure. In smaller compounds of transition metals where it did so, CCSD(T) usually lay towards the others.", "ωB97M-V": 8.61, "PBE0-D3(BJ)": 8.98, "r²SCAN-D4": 9.22, "B2GP-PLYP-D3(BJ)": 9.37}], "agreement": {"margin": 0.05, "all methods": {"on_each_member's_sign": {"agree": 4, "disagree": 0}, "on_each_pair's_order": {"agree": 5, "disagree": 0, "too_close_to_tell": 1}}, "PBE0-D3(BJ) against ωB97M-V": {"on_each_member's_sign": {"agree": 4, "disagree": 0}, "on_each_pair's_order": {"agree": 5, "disagree": 0, "too_close_to_tell": 1}, "mean_difference": 0.365, "mean_absolute_difference_as_percent_of_the_mean_size": 4.2, "mean_absolute_difference_in_changes_between_members_as_percent_of_their_mean_size": 10.3}, "r²SCAN-D4 against ωB97M-V": {"on_each_member's_sign": {"agree": 4, "disagree": 0}, "on_each_pair's_order": {"agree": 6, "disagree": 0}, "mean_difference": 0.635, "mean_absolute_difference_as_percent_of_the_mean_size": 7.2, "mean_absolute_difference_in_changes_between_members_as_percent_of_their_mean_size": 43.3}, "B2GP-PLYP-D3(BJ) against ωB97M-V": {"on_each_member's_sign": {"agree": 4, "disagree": 0}, "on_each_pair's_order": {"agree": 6, "disagree": 0}, "mean_difference": 0.777, "mean_absolute_difference_as_percent_of_the_mean_size": 8.9, "mean_absolute_difference_in_changes_between_members_as_percent_of_their_mean_size": 9.3}}}, {"quantity": "the threshold at 0 K of dissociative attachment, with the electron on what remains, in eV", "methods_and_checks": ["A threshold is the least energy that an electron has to bring for the parts at rest, with no barrier or resonance calculated, and a negative one means that the step gives out energy. Single points in PySCF, in a triple-zeta basis with diffuse functions (quadruple zeta for CCSD(T)), on ωB97X-D3(BJ) structures, with a shared spin–orbit shift and, unless the value is vertical, zero-point energy. A member may never have been made. Each ion has the lowest form that any start reached. Other isomers weren't searched for, and may lie lower. Thresholds of attachment aren't checked against measurements."], "members": [{"member": "e⁻ + Ru(CO)(PF3) → Ru(CO)⁻ + PF3", "note": "The triplet of Ru(CO)(PF3) lies too close to its singlet to be sure of its spin. In the reference determinant of CCSD(T), Ru(CO)⁻ is a mixture of spins (⟨S²⟩ is 1.14, against 0.75 for a pure doublet), which makes CCSD(T) and B2GP-PLYP-D3(BJ) less sure.", "ωB97M-V": 0.59, "PBE0-D3(BJ)": 0.64, "r²SCAN-D4": 0.64, "B2GP-PLYP-D3(BJ)": 0.93, "CCSD(T)": 0.56}, {"member": "e⁻ + Ru(CO)2(PF3) → Ru(CO)2⁻ + PF3", "ωB97M-V": 0.35, "PBE0-D3(BJ)": 0.27, "r²SCAN-D4": 0.23, "B2GP-PLYP-D3(BJ)": 0.32}, {"member": "e⁻ + Ru(CO)3(PF3) → Ru(CO)3⁻ + PF3", "ωB97M-V": 0.1, "PBE0-D3(BJ)": -0.06, "r²SCAN-D4": -0.24, "B2GP-PLYP-D3(BJ)": -0.17}, {"member": "e⁻ + Ru(CO)4(PF3) → Ru(CO)4⁻ + PF3", "ωB97M-V": -0.23, "PBE0-D3(BJ)": -0.42, "r²SCAN-D4": -0.62, "B2GP-PLYP-D3(BJ)": -0.38}], "agreement": {"margin": 0.05, "all methods": {"on_each_member's_sign": {"agree": 3, "disagree": 1}, "on_each_pair's_order": {"agree": 6, "disagree": 0}}, "PBE0-D3(BJ) against ωB97M-V": {"on_each_member's_sign": {"agree": 3, "disagree": 1}, "on_each_pair's_order": {"agree": 6, "disagree": 0}, "mean_difference": -0.095, "mean_absolute_difference_as_percent_of_the_mean_size": 37.8, "mean_absolute_difference_in_changes_between_members_as_percent_of_their_mean_size": 29.5}, "r²SCAN-D4 against ωB97M-V": {"on_each_member's_sign": {"agree": 3, "disagree": 1}, "on_each_pair's_order": {"agree": 6, "disagree": 0}, "mean_difference": -0.2, "mean_absolute_difference_as_percent_of_the_mean_size": 70.9, "mean_absolute_difference_in_changes_between_members_as_percent_of_their_mean_size": 56.8}, "B2GP-PLYP-D3(BJ) against ωB97M-V": {"on_each_member's_sign": {"agree": 3, "disagree": 1}, "on_each_pair's_order": {"agree": 6, "disagree": 0}, "mean_difference": -0.0275, "mean_absolute_difference_as_percent_of_the_mean_size": 62.2, "mean_absolute_difference_in_changes_between_members_as_percent_of_their_mean_size": 72.0}}}]}